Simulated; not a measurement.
{"property": "XPS core-level shifts at a defect", "host": "bixbyite Y₂O₃", "formula": "Y2O3", "space_group": "Ia-3", "defect": "N on a site of O next to Si on a site of Y", "symbol": "N_O–Si_Y(0)", "charge": 0, "series": ["Core-level shifts of Si in bixbyite Y₂O₃", "Core-level shifts of N in bixbyite Y₂O₃", "Core-level shifts of the host's atoms around a guest on a site of O next to Si on a site of Y in bixbyite Y₂O₃"], "method": "Every value is calculated by DFT, and not measured, in the plane-wave PAW program VASP 6.6.1. The cell has 160 sites, on a lattice from r²SCAN in our DFT code, with one mean-value k-point, a cutoff of 410 eV and the PAW files N, O, Si_GW and Y_sv. The start is the lowest state of this charge in an earlier search of many sites, shapes and spins, in r²SCAN and HSE06. Its relaxation is in the meta-GGA r²SCAN, as a closed shell. That state's bonds, charges and core levels are used to choose at most three atoms, within 5.5 Å of the defect. On that structure, r²SCAN, the screened hybrid HSE06 and the GGA PBEsol give each one's binding energy as the difference of two total energies (ΔSCF), without and with a whole core hole. Its electron leaves the cell, the valence electrons relax, and the atoms and the other core electrons are held. The hole has no spin, and there is no spin–orbit coupling. Such an energy holds a constant of the PAW file, so only its shift is given, from a reference in the same supercell. Our own code aligns each cell with the perfect one by its far atoms' core levels, and takes out the potential of a charged defect's images, as Kumagai and Oba's point charges (Phys. Rev. B 89, 195205) in the crystal's calculated static permittivity. Bader charges are from critic2, with the smooth valence density summed in the whole density's basins, so they can differ from all-electron ones. The warm-ups start from neutral atoms' density, which in a charged cell draws a harmless warning from VASP's mixer (BRMIX).", "definitions": "A positive shift is to a higher binding energy. It's that between two peaks of one sample, with one Fermi level, in the limit of few defects. A defect that moves the Fermi level also moves all the peaks together, which isn't counted. A charged defect's own potential is counted, with no screening by free carriers or by a nearby defect of the other sign. The initial-state part is from the Kohn–Sham core level in the ground state, and the screening part is the rest, which is negative where the electrons screen the hole better than at the reference. The final state is the one that an SCF with a closed shell reached, and there are no satellites, widths or intensities. Few atoms lie beside a dilute defect, so a shift doesn't show that its peak could be seen. A small v is a vacancy.", "lab_check": "This method missed its lab check, whose mark was a mean miss of 25%. On 36 shifts of a host's atom with one or two known bonds changed, r²SCAN's mean miss was 0.63 eV, or 56% of the measured shifts' mean size (59% in HSE06 and 52% in PBEsol). Of the 34 that were measured at 0.3 eV or more, it gave 33 the right sign and 1 almost no shift, but it gave the smaller shift of Si–H in silicon the wrong sign. All are lines of O, C, Si, Ge or As, so no metal's line was checked, and none was measured at a lone defect in a bulk crystal. They are of the same bond at a surface, at an interface or in a film, where its strain, screening and charge differ. Our shift was too large in 13 of the 14 where our defect was charged (mostly O–H), and too small in 15 of the 22 where it was neutral. On 6 shifts between two forms of a guest, mostly in heavily doped or implanted samples, r²SCAN's mean miss was 2.55 eV (89%), with every sign right. Most of that miss is from two shifts in SiO₂ between forms of opposite charge, which it made about 2.5 times too large.", "known_error": "In our tests in r²SCAN, a cell about twice as large moved 35 shifts at 16 charged defects by a mean 0.02 eV (1.5% of their mean size) and at most 0.08, and 12 shifts at 6 neutral ones by a mean 0.04 eV (6%) and at most 0.15, at a deep defect in silicon. A cutoff of 600 eV with harder PAW files for the light elements moved 20 shifts by a mean 0.01 eV (0.7%). Like atoms' core levels in the perfect cells differ by up to 0.04 eV, and mostly by under 0.01, so a shift of under 0.1 eV means little. Searching 61 defects again, with three times the random moves, found a lower state at 7 of their 183 stable charges (4%).", "notes": ["In our tests on a few gas molecules, the frozen core of this PAW file for Si made Si 2p shifts about 10% larger than all-electron ΔSCF's in PySCF with bonds to F or Cl, and about 20% with bonds to O."], "lines": [{"line": "Si 2p", "atom": "Si1", "which": "the defect's own Si", "neighbours_in_r²SCAN": "3 O at 1.72 to 1.73 Å and 1 N at 1.74 Å", "Bader_charge_in_r²SCAN_e": 3.09, "against": "the line of Si_Y(+1) in the same crystal", "shift_eV": {"r²SCAN": -0.99, "HSE06": -0.99, "PBEsol": -0.9}, "agreement_between_methods": "The three methods agree on the sign. They span 0.09 eV, or 9% of their mean size.", "parts_in_r²SCAN_eV": {"initial_state": -0.73, "screening": -0.26}, "alignment_and_images_included_in_r²SCAN_eV": -0.23, "reference_sites_in_r²SCAN": [{"neighbours": "4 O at 1.69 Å", "Bader_charge_e": 3.16}]}, {"line": "N 1s", "atom": "N2", "which": "the defect's own N", "neighbours_in_r²SCAN": "1 Si at 1.74 Å and 3 Y at 2.43 to 2.48 Å", "Bader_charge_in_r²SCAN_e": -2.11, "against": "the line of N_O(-1) in the same crystal", "shift_eV": {"r²SCAN": 1.17, "HSE06": 1.2, "PBEsol": 1.05}, "agreement_between_methods": "The three methods agree on the sign. They span 0.15 eV, or 13% of their mean size.", "parts_in_r²SCAN_eV": {"initial_state": 0.93, "screening": 0.24}, "alignment_and_images_included_in_r²SCAN_eV": 0.23, "reference_sites_in_r²SCAN": [{"neighbours": "4 Y at 2.21 to 2.29 Å", "Bader_charge_e": -1.88}]}, {"line": "O 1s", "atom": "O4", "which": "the O whose bonds the defect changes most, or one of several such, which is on or near a site of its own, 1.7 Å from the nearest part of the defect", "neighbours_in_r²SCAN": "1 Si at 1.73 Å and 3 Y at 2.43 to 2.47 Å", "Bader_charge_in_r²SCAN_e": -1.59, "against": "the line of O in the perfect crystal", "shift_eV": {"r²SCAN": 0.88, "HSE06": 0.89, "PBEsol": 0.8}, "agreement_between_methods": "The three methods agree on the sign. They span 0.09 eV, or 11% of their mean size.", "parts_in_r²SCAN_eV": {"initial_state": 0.6, "screening": 0.28}, "alignment_and_images_included_in_r²SCAN_eV": -0.01, "reference_sites_in_r²SCAN": [{"neighbours": "4 Y at 2.25 to 2.33 Å", "Bader_charge_e": -1.47}]}], "structure_in_r²SCAN": {"shape": "One Si lies 0.34 Å from a 6-fold site of Y, with 3 O at 1.72 to 1.73 Å and 1 N at 1.74 Å. One N lies 0.60 Å from a 4-fold site of O, with 1 Si at 1.74 Å, 3 Y at 2.43 to 2.48 Å and 5 O at 2.81 to 3.11 Å. Those two atoms are 1.74 Å apart. The site of Y that holds Si is of kind 2 of 2, which has 6 O at 2.25 to 2.33 Å in the perfect crystal.", "largest_force_eV_per_Å": 0.03, "triplet_above_the_closed_shell_at_this_structure_and_k_point_eV": 3.77, "nearest_and_most_shifted_atoms": {"columns": "atom, x, y and z (Å from the defect's middle), Bader charge (e), and initial-state shift (eV; N 1s, O 1s, Si 2p and Y 3d) from its own site in the perfect crystal, or for one of the defect's own atoms from its reference", "rows": ["Si1 0.417 -0.519 -0.557 +3.09 -0.73", "N2 -0.417 0.519 0.557 -2.11 +0.93", "O3 1.507 -1.514 0.333 -1.59 +0.59", "O4 1.493 0.334 -1.603 -1.59 +0.60", "O5 -0.424 -1.552 -1.657 -1.59 +0.38", "Y6 0.451 2.325 1.938 +2.18 +0.14", "Y7 -2.152 2.014 -0.351 +2.17 -0.23", "Y8 -2.134 -0.616 1.948 +2.19 -0.08", "O9 -1.407 -2.404 0.956 -1.42 -0.60", "O10 -1.416 1.241 -2.217 -1.41 -0.59", "O11 -3.563 0.460 0.531 -1.47 -0.06", "O12 -0.824 3.644 0.526 -1.47 -0.03", "O13 1.602 0.808 3.107 -1.46 +0.00", "Y14 0.386 -2.900 2.043 +2.19 -0.11", "Y15 0.383 1.750 -3.289 +2.19 -0.09", "O16 2.061 3.242 0.652 -1.46 +0.03", "Y17 0.493 -3.569 -3.256 +2.19 +0.47", "O18 -3.304 3.291 -1.883 -1.45 -0.26"]}, "references": {"N_O(-1)": "One N lies on a 4-fold site of O, with 4 Y at 2.21 to 2.29 Å.", "Si_Y(+1)": "One Si lies 0.36 Å from a 6-fold site of Y, with 4 O at 1.69 Å. The site of Y that holds Si is of kind 2 of 2, which has 6 O at 2.25 to 2.33 Å in the perfect crystal."}, "primitive_cell_Å": ["5.3045 5.3045 5.3045", "5.3045 -5.3045 -5.3045", "-5.3045 5.3045 -5.3045"], "supercell_matrix": [[-1, 1, 0], [0, -1, 1], [1, 2, 1]], "nearest_image_Å": 15}, "run_times": ["r²SCAN relaxation in VASP, with core levels and a triplet's single point, 3 runs (160 atoms): 1,226 to 1,989 s each on 16 vCPUs (Intel Xeon).", "r²SCAN relaxation of the perfect cell in VASP, with core levels and Bader charges (160 atoms): 566 s on 16 vCPUs (AMD EPYC).", "r²SCAN single point in VASP, and its Bader charges in critic2, 4 runs (160 atoms): 364 to 779 s each on 16 vCPUs (AMD EPYC, Intel Xeon).", "r²SCAN single points without a core hole and with each, in VASP, from a semilocal warm-up, 4 runs (160 atoms): 598 to 1,864 s each on 16 vCPUs (AMD EPYC, Intel Xeon).", "HSE06 single point without a core hole, in VASP, from a semilocal warm-up, 4 runs (160 atoms): 2,348 to 4,526 s each on 16 vCPUs (AMD EPYC, Intel Xeon).", "HSE06 single point with a core hole, in VASP, from a semilocal warm-up, 6 runs (160 atoms): 2,756 to 4,337 s each on 16 vCPUs (AMD EPYC, Intel Xeon).", "PBEsol single points without a core hole and with each, in VASP, from a semilocal warm-up, 4 runs (160 atoms): 494 to 1,014 s each on 16 vCPUs (AMD EPYC, Intel Xeon).", "PBEsol single point without a core hole, in VASP, from a semilocal warm-up (160 atoms): 256 s on 16 vCPUs (AMD EPYC)."]}